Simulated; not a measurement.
{"formula": "Ba5Al5Sn", "space_group": "P-6m2", "property": "vacancy", "of": {"defect": "Ba vacancy", "site": ["Ba", "2i", "2/3", "1/3", 0.2006], "charge": 0}, "method": {"name": "r²SCAN supercell, relaxed in a fixed cell", "program": "dft", "known_error": "In 25 pure metals the vacancy's energy was 0.3 eV from the measured one on average and up to 1.1 eV off; no alloy or metallic compound was checked, and of magnetic compounds only two oxides, whose O vacancies were 0.3 and 0.9 eV too high."}, "notes": ["It is in a supercell of 66 atoms that repeats every 10.5 Å.", "Its cell was run without spin, so no moment was looked for.", "In the compound the chemical potential of Ba is at most its element's, and wherever it is lower, the vacancy costs less by as much.", "An element's sites are numbered in the order in which the structure lists them.", "The values leave out spin–orbit coupling."], "values": {"formation_energy_with_its_atom_put_in_its_element_eV": 1.54, "the_same_with_no_atom_moved_eV": 2.26, "element_as": "bcc Ba (space group Im-3m)", "change_of_net_moment_muB": null}, "structure": {"cell": {"a": 6.062, "c": 11.252}, "sites": [["Ba", "1a", 0, 0, 0], ["Ba", "2h", "1/3", "2/3", 0.3277], ["Ba", "2i", "2/3", "1/3", 0.2006], ["Al", "2g", 0, 0, 0.3256], ["Al", "3k", 0.8221, 0.1779, 0.5], ["Sn", "1c", "1/3", "2/3", 0]], "relaxed_in": "r²SCAN", "starting_structure": "a calculated one from the Materials Project"}, "ground_state": {"method": "r²SCAN", "program": "dft", "energy_above_hull_meV_per_atom": 0, "magnetic_order": "none"}, "notes_on_the_results": {"notes": ["Of the sites that DFT relaxed, the cheapest is Ba3.", "Relaxing moves the nearest atoms: 6 Al by up to 0.12 Å outwards; 6 Ba by 0.24 to 0.36 Å inwards; 3 Sn by 0.36 Å outwards.", "A learned potential (PET-OMat) gave DFT its first guesses, and found no other low minimum by pushing the atoms around this vacancy. From the undistorted crystal, DFT reached the same energy. Also relaxed: Ba2, 0.22 eV higher (its largest move is Ba's 0.65 Å); Ba1, 0.43 eV higher (its largest move is Al's 0.55 Å and its shortest new contact is Al–Al at 2.97 Å). That comparison is only on the relaxation's coarser k-points."]}, "run_times": {"this_property": ["The learned potential PET-OMat, relaxations of a supercell with a vacancy (65 atoms, 3 defect positions): 74 s on 16 vCPUs (AMD EPYC).", "r²SCAN relaxation in a fixed cell, 7 runs (18 k-points): from 46 s (65 atoms, 4 steps) to 2.3 min (65 atoms, 7 steps) on 16 vCPUs, summing to 8.5 min.", "r²SCAN single point, 5 runs: from 21 s (11 atoms, 648 k-points) to 2.3 min (65 atoms, 108 k-points) on 16 vCPUs, summing to 5.4 min.", "r²SCAN single point (11 atoms, 108 k-points): 13 s on 4 vCPUs (Intel Xeon).", "Together these used 4.1 vCPU-hours.", "Its runs, timed or not, include those on the perfect crystal, but not any shared ones behind its element's energy."]}}